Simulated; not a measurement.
{"property": "capture of carriers at a defect's level", "host": "monoclinic HfO₂", "formula": "HfO2", "space_group": "P2_1/c", "defect": "a vacancy of Hf next to an interstitial Li", "symbol": "v_Hf–Li_i", "level": "(+1/0)", "series": ["Capture at the levels of v_Hf–Li_i in monoclinic HfO₂", "Capture at the (+1/0) level of v_Hf in monoclinic HfO₂, alone and with a neighbouring defect", "Capture at the (+1/0) level of Li_i in monoclinic HfO₂, alone and with a neighbouring defect"], "method": "Every value is calculated by DFT, and not measured, in our plane-wave PAW DFT code. Each is under its method's name: the screened hybrid HSE06; DD-r²SCAN, which is r²SCAN with a share of 1/ε∞ = 0.22 of unscreened exact exchange; the middle-range hybrid HISS; or plain r²SCAN, whose gap is too narrow. The cell has 144 sites, on r²SCAN's lattice, with one mean-value k-point and smooth cutoffs centred on 510 eV (HSE06 and HISS) and 540 eV (DD-r²SCAN and r²SCAN). Each charge's start came from a search of many sites, shapes and spins in r²SCAN and HSE06, on an earlier build. HSE06 relaxed those starts. To find two states that a downhill path joins, one charge's structure is then given the other charge and relaxed. Each method relaxed both states at those spins, and followed each along the line through the minima, with closed shells kept unpolarised. Lower electronic states were searched for at both minima's structures, and not at the other points. The points take a looser SCF tolerance than the default, which moved a test's energy by under 0.2 meV. Where the carrier leaves its orbital on the defect, the difference of the two curves is extended as a straight line. Levels have Kumagai and Oba's correction (Phys. Rev. B 89, 195205), and count from that method's own band edges. The ions beyond the cell are added, as a second vibration that a point charge displaces, to the relaxation energies, Huang–Rhys factors, light, barriers and cross-sections. Cross-sections follow Alkauskas, Yan and Van de Walle (Phys. Rev. B 90, 075202), on each method's anharmonic curves. All take HSE06's electron–phonon coupling with the bands within 26 meV of the edge, uncorrected for the cell's charge, and a point charge's Sommerfeld factor at HSE06's harmonic mean mass. That analysis is by our own code. There is no spin–orbit coupling, dispersion term, vibrational entropy or narrowing of the gap by vibrations.", "lab_check": {"result": "This kind missed most of the marks that were set before it was compared with measurements. Only its levels passed. The figures are HSE06's, mostly for Si, Ge and GaN, and no gate oxide or silicon nitride was checked.", "levels": "Passed in HSE06 and DD-r²SCAN, and missed in the other two. 55 of 57 were found, and missed by 0.13 eV on average (10% of the gap), and by up to 0.67. DD-r²SCAN's missed by 0.13, HISS's by 0.18 and r²SCAN's by 0.28. Differences within a host missed by 0.14 eV, which is 90% of their mean size, though those over 0.2 eV had the right sign in 93% of pairs. The only three in oxides (Ga₂O₃ and ZnO) were all about 0.4 eV too shallow (34 to 71% of their depth). HSE06's gaps of GaN and AlN are 8% too narrow, and the other hybrids' 5 to 16% too wide. Oxides' gaps may be further off.", "relaxation_energies": "Missed. 20 were too large by 0.17 eV on average (53% of the measured mean), as an offset and not a factor, and the other hybrids' were larger still. In GaN about 0.07 eV of that comes from how the measured ones are defined. Changes within a host were good to 28%, and those over 0.1 eV had the right sign in 96% of pairs. Ten phonon energies were 37% too low, largely as they leave out the ions beyond the cell.", "light": "Missed. All 16 energies were too low, by 0.45 eV on average (17%; DD-r²SCAN's missed by 12% and HISS's by 11%) and by up to 1.3 in ZnO, though changes over 0.2 eV within a host all had the right sign. Ten widths in GaN were within 11% on average, but their order was unreliable.", "cross_sections": "Missed badly. 30 of 44 got a value. The 16 that release under three times their relaxation energy were off by a median factor of 10, and by up to 10⁵. The other 14 were off by a median factor of about 6,000, and by up to 10¹⁰ or more, nearly all too low, as were all 7 at attractive centres.", "barriers": "Missed. The cross-sections' own had a value for only 11, which missed by 0.02 eV on average, or as much as their size. Of the 16 classical barriers on the curves, 8 were under 0.1 eV, and the rest were 0.12 to 2.3 eV. So a high barrier or a small cross-section here doesn't show that the real capture is slow."}, "known_error": "A random sample, of 69 levels of 25 defects, was repeated in HSE06 in a cell about twice as large, at one k-point. In gaps over 2 eV the levels moved by 0.3% of the gap on average, the relaxation energies by 1.5% of their mean and the barriers by 5% of theirs. In narrower gaps those were 1.3%, 7% and 27%, the last mostly in a few cases. Cross-sections typically moved under twofold, but at worst by over 10⁵ (in Ge). By the later, fuller set of those repeats, about one in nine distances between the minima, and one in seven Huang–Rhys factors, moved by 10% or more. Searching 26 crossings in all coordinates changed their barriers by about 20% of their mean, and lowered 5 by over 0.1 eV. In a small cell, VASP's HSE06 repeated 172 sums of the two relaxation energies to 0.3% of their mean in the wider gaps, and to 0.5% in the narrower. In one more it ended in another electronic state, and was 55% higher. A barrier that rests on an extended curve is rough. Searching 61 defects again, with three times the random moves, found a lower state at 7 of their 183 stable charges (4%).", "definitions": "Q is the mass-weighted distance along the straight line from the higher charge's minimum (x = 0) to the lower's (x = 1). A charge's relaxation energy is its energy at the other's structure above its own minimum. Its phonon energy is from the cell's curvature along Q about that minimum, and its Huang–Rhys factor counts the phonons in its relaxation. A barrier on the curves is the least classical energy at which the two states meet, with the carrier at its band's edge. Tunnelling or a crossing off the line can make a real activation energy far lower, and a repulsive centre's field adds to it. Marcus's is (released − λ)²/4λ, for the mean relaxation energy λ, where the two are within twofold. A capture is inverted if it releases more than the final charge's relaxation energy. Light's energies are vertical ones, between the level and that band's edge. They're given where they lie in the gap and both charges keep the carrier on the defect, and don't show that it glows. A width is at half height, for a Gaussian. It takes one vibration along the line for all those in the cell, and so is narrower than they would give wherever soft and stiff ones both take part. A cross-section is for direct capture by many phonons alone, into one final structure, and is the coefficient over √(3kT/m), with the density-of-states mass. It leaves out capture through excited or hydrogen-like states, other vibrations, Auger capture and light, so a real one can be far larger. The carrier is taken to be in its band, though many oxides trap holes by themselves. A host's atom between the sites, with an empty site beside it, has sometimes just swung aside by about 1 Å, with its bonds whole. A small v is a vacancy.", "notes_with_values_in_HSE06_unless_they_name_another_method": ["In this host HSE06 traps a hole with no defect, about 0.11 eV from its band's edge. So a defect binds one only by as much as its level is deeper than that.", "Some of these results are doubtful; see the notes after them."], "band_gap_eV": {"HSE06": 5.72, "DD-r²SCAN": 6.58, "HISS": 6.58, "r²SCAN": 4.59}, "level_above_valence_band_eV": {"HSE06": 1.53, "DD-r²SCAN": 1.81, "HISS": 2.06, "r²SCAN": 0.62}, "distance_between_the_minima_u½Å": {"HSE06": 5.44, "DD-r²SCAN": 5.45, "HISS": 5.49, "r²SCAN": 5.24}, "longest_move_of_an_atom_Å": {"HSE06": 0.77, "DD-r²SCAN": 0.8, "HISS": 0.81, "r²SCAN": 0.74}, "part_of_each_relaxation_energy_from_ions_beyond_the_cell_eV": 0.28, "states": [{"charge": 1, "net_spin_μB": 0, "structure_in_HSE06": "One O lies between the sites, with 2 O at 1.39 to 1.42 Å, 1 Li at 1.90 Å and 1 Hf at 2.63 Å. One Li lies 0.79 Å from a 7-fold site of Hf, with 5 O at 1.90 to 2.06 Å. A 3-fold site of O is empty, 1.61 Å from the O and 2.70 Å from the Li. Those two atoms are 1.90 Å apart.", "relaxation_is_a_rough_one_from_an_extended_curve_in": "r²SCAN", "relaxation_energy_eV": {"HSE06": 2.25, "DD-r²SCAN": 2.38, "HISS": 2.87, "r²SCAN": 1.32}, "phonon_energy_meV": {"HSE06": 60, "DD-r²SCAN": 61, "HISS": 69, "r²SCAN": 48}, "Huang_Rhys_factor": {"HSE06": 36.0, "DD-r²SCAN": 38.0, "HISS": 41.0, "r²SCAN": 25.0}}, {"charge": 0, "net_spin_μB": 1, "structure_in_HSE06": "One O lies between the sites, with 1 O at 1.30 Å, 1 Li at 1.95 Å and 1 Hf at 2.79 Å. One Li lies 0.56 Å from a 7-fold site of Hf, with 7 O at 1.95 to 2.53 Å. A 3-fold site of O is empty, 1.33 Å from the O and 2.46 Å from the Li. Those two atoms are 1.95 Å apart.", "relaxation_energy_eV": {"HSE06": 4.06, "DD-r²SCAN": 4.27, "HISS": 4.5, "r²SCAN": 3.66}, "phonon_energy_meV": {"HSE06": 29, "DD-r²SCAN": 29, "HISS": 30, "r²SCAN": 27}, "Huang_Rhys_factor": {"HSE06": 140.0, "DD-r²SCAN": 140.0, "HISS": 140.0, "r²SCAN": 130.0}}], "electron_capture": {"reaction": "v_Hf–Li_i(+1) + e⁻ → v_Hf–Li_i(0)", "centre": "attractive", "energy_released_eV": {"HSE06": 4.19, "DD-r²SCAN": 4.77, "HISS": 4.51, "r²SCAN": 3.97}, "barrier_rests_on_an_extended_curve_in": "HSE06, DD-r²SCAN, HISS and r²SCAN", "barrier_on_the_curves_eV": {"HSE06": 0.0, "DD-r²SCAN": 0.0, "HISS": 0.02, "r²SCAN": 0.0}, "Marcus's_barrier_eV": {"HSE06": 0.08, "DD-r²SCAN": 0.16, "HISS": 0.05}, "emitted_light_eV": {"HSE06": 0.12, "DD-r²SCAN": 0.5, "r²SCAN": 0.31}, "no_cross_section": "No usable electron–phonon coupling was obtained."}, "hole_capture": {"reaction": "v_Hf–Li_i(0) + h⁺ → v_Hf–Li_i(+1)", "centre": "neutral", "energy_released_eV": {"HSE06": 1.53, "DD-r²SCAN": 1.81, "HISS": 2.06, "r²SCAN": 0.62}, "Marcus's_barrier_eV": {"HSE06": 0.21, "DD-r²SCAN": 0.17, "HISS": 0.18}, "absorbed_light_that_frees_the_carrier_eV": {"HSE06": 5.6, "DD-r²SCAN": 6.08, "HISS": 6.57, "r²SCAN": 4.28}, "doubts_on_the_cross_section": "The coupling was taken at a minimum beyond the stretch over which the curves follow one orbital, so it may be another orbital's.", "direct_multiphonon_cross_section_at_300_K_cm²": {"HSE06": 4.1e-16, "DD-r²SCAN": 4e-15, "HISS": 2.3e-16, "r²SCAN": 3.7e-17}, "its_range_among_the_hybrids_in_decades": 1.2, "in_HSE06": {"coupling_eV_per_u½Å": 0.039, "coupling_taken_at": "v_Hf–Li_i(+1)", "Sommerfeld_factor_at_300_K": 1.0, "coefficient_at_300_K_cm³_per_s": 2.7e-09, "cross_section_cm²": {"150 K": 2.3e-17, "450 K": 1.5e-15}, "its_activation_energy_near_300_K_eV": 0.1}}, "agreement_between_methods": {"the_level_lies": {"in the gap's lower half": "HSE06, DD-r²SCAN, HISS and r²SCAN"}, "the_lower_barrier_on_the_curves_is": {"the electron's": "HSE06, DD-r²SCAN, HISS and r²SCAN"}, "the_electron's_capture_is": {"inverted": "HSE06, DD-r²SCAN, HISS and r²SCAN"}, "the_hole's_capture_is": {"not inverted": "HSE06, DD-r²SCAN, HISS and r²SCAN"}, "range_of_λ_among_the_hybrids_as_percent_of_its_mean": 16}, "atoms_in_HSE06": {"orbital_that_takes_the_carrier": "By Löwdin's projections at x = 0.43 and one k-point, which can make like atoms differ, it has 41% on O1 (mostly p), 32% on O3 (mostly p) and 13% on O2 (mostly p), and 2% on the half of the atoms that is furthest from the defect.", "bonds_and_near_distances_that_change_most_Å_from_+1_to_0": ["O1–O3 1.422 → 2.474", "Hf3–O3 2.237 → 1.979", "Hf2–O3 2.117 → 1.935", "O6–Li1 2.020 → 2.198", "Hf2–O1 2.631 → 2.791", "O13–Hf3 2.141 → 2.283"], "columns": "atom | place at x = 0, in Å from the defect's middle | move to x = 1, in Å | moments at x = 0 and 1, in μB | Bader charges likewise", "nearest_atoms": ["O1 | 0.35 0.65 0.17 | 0.37 -0.30 -0.61 | 0.00 0.56 | -0.16 -0.32", "Li1 | -1.42 0.14 -0.29 | 0.23 -0.02 0.14 | 0.00 0.01 | 0.89 0.90", "O2 | 0.61 1.74 -0.67 | 0.11 -0.15 -0.16 | 0.00 0.33 | -0.68 -0.54", "O3 | 0.28 1.09 1.52 | -0.18 -0.15 0.36 | 0.00 0.04 | -0.70 -1.30", "O4 | -1.41 -1.25 -1.62 | 0.00 -0.01 0.00 | 0.00 0.00 | -1.40 -1.39", "O5 | -2.30 1.47 0.94 | -0.04 -0.02 -0.03 | 0.00 0.00 | -1.41 -1.41", "O6 | -1.83 1.39 -1.83 | 0.04 0.01 -0.01 | 0.00 0.00 | -1.40 -1.39", "O7 | -1.84 -1.33 1.08 | 0.01 -0.01 0.00 | 0.00 0.00 | -1.39 -1.40", "O8 | 3.09 -1.26 0.93 | -0.03 0.03 -0.01 | 0.00 0.00 | -1.42 -1.43", "Hf1 | 2.35 -2.48 -0.69 | -0.01 0.03 0.01 | 0.00 0.00 | 2.74 2.74", "Hf2 | 1.91 -0.10 2.15 | -0.15 0.08 -0.03 | 0.00 0.00 | 2.74 2.74", "O9 | 1.45 -1.53 -2.31 | 0.03 -0.05 -0.07 | 0.00 0.02 | -1.37 -1.36", "O10 | 0.62 -1.56 2.65 | 0.04 -0.11 0.01 | 0.00 0.00 | -1.37 -1.38", "O11 | 0.52 -3.30 -0.77 | -0.02 0.03 0.02 | 0.00 0.00 | -1.37 -1.37", "Hf3 | -1.19 2.49 2.46 | 0.09 -0.09 0.00 | 0.00 0.01 | 2.78 2.76", "O12 | -0.26 1.63 4.16 | -0.11 0.18 0.25 | 0.00 0.00 | -1.37 -1.36", "O13 | -2.17 3.96 3.66 | -0.02 0.03 0.01 | 0.00 0.00 | -1.40 -1.41"]}, "curves_in_HSE06": {"columns": "x | Q in u½Å | the cell's energy in eV above its own minimum, of v_Hf–Li_i(+1) | of v_Hf–Li_i(0). Brackets mark a point that the curve leaves out, as one charge's electrons are changing their state there or before it, and a dash one that wasn't obtained.", "points": ["-0.34 | -1.86 | 2.656 | (6.777)", "-0.27 | -1.47 | 1.446 | (5.540)", "-0.19 | -1.05 | 0.625 | (4.683)", "-0.14 | -0.76 | 0.297 | (4.322)", "0.00 | 0.00 | 0.000 | (3.778)", "0.14 | 0.78 | 0.172 | 2.744", "0.29 | 1.55 | 0.509 | 1.664", "0.43 | 2.33 | 0.860 | 0.965", "0.57 | 3.11 | 1.181 | 0.523", "0.71 | 3.88 | 1.467 | 0.233", "0.86 | 4.66 | 1.723 | 0.059", "1.00 | 5.44 | 1.963 | 0.000", "1.22 | 6.64 | 2.334 | 0.143", "1.45 | 7.90 | (2.832) | 0.600", "1.69 | 9.20 | – | 1.398", "1.94 | 10.57 | – | 2.590"]}, "host_crystal": {"primitive_cell_Å": ["5.1136 0.0000 -0.0068", "0.0000 5.1816 0.0000", "-0.8647 0.0000 5.2237"], "supercell_matrix": [[-1, 2, -1], [1, 2, 1], [2, -1, -1]], "nearest_image_Å": 12.4, "means_over_directions_in_r²SCAN": {"optical_permittivity": 4.55, "static_permittivity": 17.6, "mean_longitudinal_optical_phonon_meV": 83}, "masses_of_one_band_and_valley_in_HSE06": {"electron": {"density_of_states": 1.6, "harmonic_mean": 1.3}, "hole": {"density_of_states": 3.1, "harmonic_mean": 2.7}}}, "notes_on_the_results": {"notes_with_values_in_HSE06_unless_they_name_another_method": ["At the other charge's structure v_Hf–Li_i(+1) has a lower electronic state than the one whose values are given: by 0.47 eV in HSE06 (net spin 2 μB), 0.60 eV in DD-r²SCAN (net spin 2 μB) and 0.65 eV in HISS (net spin 0 μB).", "v_Hf–Li_i(0) is never the lowest charge (a negative U), by at least 0.02 eV: +1 and -1 are equal at 1.51 eV from the valence band's edge.", "When the lowest v_Hf–Li_i(0) was given a hole, it relaxed to a state 1.37 eV above the lowest v_Hf–Li_i(+1).", "In HSE06, DD-r²SCAN, HISS and r²SCAN the carrier changes its orbital on the defect between the minima. The curves keep to one orbital, so barriers beyond that change are less sure.", "In HSE06, DD-r²SCAN, HISS and r²SCAN an atom moves by over 0.6 Å, so one straight vibration describes the change only roughly."]}, "run_times": ["HSE06 relaxation and search for lower electronic states in our DFT code, 4 runs (144 atoms): 35 to 110 s each on one H100.", "HSE06 in our DFT code: both charges' relaxations, the points of both curves, and the searches for lower electronic states (144 atoms): 373 s on one H100.", "HSE06 relaxation of the perfect supercell, and band edges in the primitive cell, in our DFT code (144 atoms): 19 s on one H200.", "HSE06 electron–phonon couplings with the band edges in our DFT code (144 atoms): 77 s on one H100.", "DD-r²SCAN in our DFT code: both charges' relaxations, the points of both curves, and the searches for lower electronic states (144 atoms): 574 s on one H100.", "DD-r²SCAN relaxation of the perfect supercell, and band edges in the primitive cell, in our DFT code (144 atoms): 17 s on one H200.", "HISS in our DFT code: both charges' relaxations, the points of both curves, and the searches for lower electronic states (144 atoms): 500 s on one H100.", "HISS relaxation of the perfect supercell, and band edges in the primitive cell, in our DFT code (144 atoms): 49 s on one H200.", "r²SCAN in our DFT code: both charges' relaxations, the points of both curves, and the searches for lower electronic states (144 atoms): 1,480 s on 32 vCPUs (Intel Xeon 6975P-C).", "r²SCAN relaxation of the perfect supercell, and band edges in the primitive cell, in our DFT code (144 atoms): 20 s on 32 vCPUs (AMD EPYC)."]}